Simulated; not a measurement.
{"formula": "Na14Cd2O9", "space_group": "P-3", "property": "self-trapping of a carrier as a small polaron", "of": {"carrier": "electron"}, "method": {"name": "r²SCAN supercell at one k-point, searched from several distortions in PBEsol, with the carrier's self-interaction avoided by taking its energy from an orbital of the distorted, neutral cell and its forces from a run with a twentieth of it", "program": "VASP 6.6.1, with our DFT code for the permittivities", "known_error": "In 34 cases in oxides and halides, of which only three were free holes, it agreed with measurement on whether a carrier traps itself."}, "notes": ["A starting distortion around a single atom was calculated for Na and Cd, and for no other element.", "Only a few of the crystal's bonds and sites were distorted, so a trap elsewhere isn't ruled out.", "The remaining notes are on the crystal's structure and ground state.", "The gap of an oxide of Zn, Cd, In or tetravalent Sn in r²SCAN is often half the real one."], "structure": {"cell": {"a": 6.728, "c": 9.374}, "sites": [["Na", "2c", 0, 0, 0.2539], ["Na", "6g", 0.0411, 0.3583, 0.0922], ["Na", "6g", 0.0609, 0.6867, 0.4094], ["Cd", "2d", "1/3", "2/3", 0.7403], ["O", "1a", 0, 0, 0], ["O", "2d", "1/3", "2/3", 0.9753], ["O", "6g", 0.0388, 0.6947, 0.6598]], "relaxed_in": "r²SCAN", "starting_structure": "a calculated one from the Materials Project"}, "values": {"trapping_energy_eV": 0.0}, "ground_state": {"method": "r²SCAN", "program": "our DFT code", "energy_above_hull_meV_per_atom": 2, "magnetic_order": "none"}, "notes_on_the_results": {"notes": ["The supercell has 75 atoms, and its images lie 11.5 Å apart. In that cell, at one mean-value k-point, away from Γ, VASP relaxed five starting distortions with PBEsol, in which none bound the electron, and then the likeliest of them with r²SCAN. In r²SCAN, at that k-point, the undistorted cell's lowest empty orbital is 51% on O, 34% on Na and 15% on Cd, counting only what lies within spheres about the atoms, which would miss much of it if it is s-like.", "No self-trapped electron was found. From the likeliest starting structure it spread too far to count as localised in both functionals, even when the forces that it exerts on the atoms were artificially increased. So the trapping energy is given as 0. A large polaron, wider than the cell, isn't ruled out."]}, "run_times": {"this_property": ["Our DFT code, r²SCAN single point (25 atoms, 24 k-points): 13 s on 4 vCPUs (AMD EPYC).", "Our DFT code, r²SCAN DFPT Γ-point phonons, permittivity and Born charges with their ground state (25 atoms, 48 k-points, further k-points of its own for the field's response): 73 s on 16 vCPUs (AMD EPYC).", "pydefect, finite-size charge corrections: 3 s on 4 vCPUs (AMD EPYC)."]}}